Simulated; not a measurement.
{"formula": "NaBa4Pu3O12", "space_group": "C2/m", "property": "electric field gradients and quadrupole couplings", "method": {"name": "r²SCAN+U (U = 1 eV on Pu)", "program": "dft", "known_error": "In our tests on 74 crystals, none a known magnet or with a U, 83 quadrupole couplings lay typically 10% from the measured ones, but small ones can be far off, and in four salts with nearly degenerate d orbitals Fe's Mössbauer splittings were mostly 1.6 to 3 times too large."}, "notes": ["The gradients are for atoms at rest. Vzz is the tensor's principal value of largest size. A coupling is the size of eQVzz/h, for the isotope's tabulated quadrupole moment Q (Stone, IAEA, INDC(NDS)-0833, 2021). A site's number counts its element's sites in the structure's order.", "Spin–orbit coupling is left out, which can move the gradients at and beside Pu. In our tests it moved some heavy elements' by next to nothing, and Bi's in Bi₂Se₃ by over half.", "The gradients are those of the magnetic state, whose order, uneven filling of the orbitals or slight distortion can give a site a gradient or an asymmetry that the structure's symmetry forbids. Where it makes a site's atoms differ, the largest is given. An NQR line leaves out the hyperfine field of that order, which would split it.", "The remaining notes are on the crystal's structure and ground state.", "r²SCAN+U can choose the wrong magnetic order, or give one to a crystal that really has none."], "caution": "Some of these results are doubtful; see the notes after them.", "values": {"sites": {"Na": {"Vzz_1e21_V_per_m2": 0.048, "asymmetry": 0.04, "Vzz_axis": "at 50° to its shortest bond (to O)", "isotope": "23Na", "quadrupole_coupling_size_MHz": 0.121, "highest_NQR_line_MHz": 0.061}, "Ba1": {"Vzz_1e21_V_per_m2": 21.0, "asymmetry": 0.25, "isotope": "137Ba", "quadrupole_coupling_size_MHz": 120, "highest_NQR_line_MHz": 60.7}, "Ba2": {"Vzz_1e21_V_per_m2": -4.98, "asymmetry": 0.59, "isotope": "137Ba", "quadrupole_coupling_size_MHz": 28.4, "highest_NQR_line_MHz": 15.0}, "Ba3": {"Vzz_1e21_V_per_m2": -9.84, "asymmetry": 0.76, "isotope": "137Ba", "quadrupole_coupling_size_MHz": 56.2, "highest_NQR_line_MHz": 30.6}, "Pu1": {"Vzz_1e21_V_per_m2": null}, "Pu2": {"Vzz_1e21_V_per_m2": null}, "O1": {"Vzz_1e21_V_per_m2": -1.49, "asymmetry": 0.95, "isotope": "17O", "quadrupole_coupling_size_MHz": 0.919, "highest_NQR_line_MHz": 0.245}, "O2": {"Vzz_1e21_V_per_m2": 2.74, "asymmetry": 0.27, "isotope": "17O", "quadrupole_coupling_size_MHz": 1.7, "highest_NQR_line_MHz": 0.502}, "O3": {"Vzz_1e21_V_per_m2": 1.74, "asymmetry": 0.23, "isotope": "17O", "quadrupole_coupling_size_MHz": 1.08, "highest_NQR_line_MHz": 0.319}, "O4": {"Vzz_1e21_V_per_m2": 2.54, "asymmetry": 0.2, "isotope": "17O", "quadrupole_coupling_size_MHz": 1.57, "highest_NQR_line_MHz": 0.468}}}, "structure": {"cell": {"a": 8.677, "b": 12.351, "c": 7.516, "beta": 125.08}, "sites": [["Na", "2a", 0, 0, 0], ["Ba", "2c", 0, 0, 0.5], ["Ba", "2d", 0, 0.5, 0.5], ["Ba", "4e", 0.25, 0.25, 0], ["Pu", "2b", 0, 0.5, 0], ["Pu", "4f", 0.25, 0.25, 0.5], ["O", "4h", 0, 0.2165, 0.5], ["O", "4i", 0.244, 0, 0.9401], ["O", "8j", 0.0826, 0.373, 0.2455], ["O", "8j", 0.1666, 0.1379, 0.2712]], "relaxed_in": "r²SCAN+U (U = 1 eV on Pu)", "starting_structure": "a calculated one from the Alexandria database"}, "ground_state": {"method": "r²SCAN+U", "program": "dft", "energy_above_hull_meV_per_atom": 0, "magnetic_order": "ferrimagnetic", "kind_of_order_is_decided_in_this_method": false}, "notes_on_the_results": {"notes": ["In 10²¹ V/m², Vzz comes out as +27.0 (asymmetry 0.93) at Pu1 and −32.0 (asymmetry 0.89) at Pu2. That isn't given as a value, since the f shell may be partly filled, and this calculation can't be relied on for which of its orbitals are filled.", "Where the asymmetry is near 1, Vzz's sign and axis say little.", "The remaining notes are on the crystal's structure and ground state.", "The crystal's relaxation moved far from the starting structure.", "The crystal's relaxation began in space group Im-3m with 20 atoms in the primitive cell, and didn't keep that symmetry.", "The ground state's moments on plutonium are the spins alone, without the orbital moments that spin–orbit coupling brings. The real moments on plutonium, and their order, may be quite different, or they may vanish.", "The magnetic order is undecided, since most of the net moment is that of Pu spins, alone or in chains or layers, on which the other spins' couplings largely cancel, and no order was obtained that differs only in that these alternate.", "The pattern of the opposed spins is in doubt, since the order that was lowest in rougher runs seems to lack a change of structure by which the ground state gained.", "The electrons with a U may settle in several states, and this is the lowest that a search found in this cell. An order of f orbitals can distort a crystal far more here than it really does."]}, "run_times": {"this_property": ["r²SCAN+U single point with electric field gradients (20 atoms, 108 k-points, spin-polarised): 93 s on 16 vCPUs (Intel Xeon)."]}}